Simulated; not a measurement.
{"molecule": "Al(NEt2)3", "what": "The cross section and rate for the ionisation of tris(diethylamido)aluminium by electrons, with its polarisability, in the gas", "formula": "C12H30AlN3", "ligands": {"NEt2": "diethylamido"}, "about": "Each species is calculated as one molecule in vacuum, in its lowest form found. Molecules are chosen to fill series, and some have never been made.", "series": ["The ions of M(NEt2)3, in the gas", "The ions of AlX3, in the gas", "The ions of AlH₃₋ₙ(NEt2)ₙ, in the gas", "The ions of AlMe₃₋ₙ(NEt2)ₙ, in the gas", "The ions of AlCl₃₋ₙ(NEt2)ₙ, in the gas", "The ions of Al(NEt2)ₙ, in the gas"], "method": {"structure": "The lowest form found of the neutral, a singlet, from starts that the learned potential OrbMol-v2 proposed. It was relaxed in ωB97X-D3(BJ), in PySCF.", "cross_section": "The binary-encounter-Bethe (BEB) model of Kim and Rudd (Phys. Rev. A 50, 3954), a formula with no fitted constant, on the binding and kinetic energies of Hartree–Fock orbitals from PySCF 2.15.1. Those are in def2-TZVP. The level with the largest share (86%) of the orbital that ωB97X-D3(BJ)'s ion lacks is moved to ωB97M-V's vertical ionisation energy, as is any that lies above that, and the others keep Hartree–Fock's energies, which are often too deep. The rates depend strongly on those levels, so they're rougher than the peak. It's the total over all the ions that a collision gives, but leaves out excitation followed by autoionisation. Orbitals of like energies are listed together. Atoms beyond Ne have that basis uncontracted, and SBKJC core potentials, after Huo and Kim (Chem. Phys. Lett. 319, 576). Ionisation from those cores is left out.", "on_G₀W₀'s_levels": "The same sum, on ωB97X-D3(BJ)'s orbitals in that basis, with their binding energies from PySCF's G₀W₀ (density-fitted, by analytic continuation), and with no level moved. Each estimates a band of the photoelectron spectrum, without spin–orbit coupling, though beyond about 20 eV a real band often breaks up into satellites. Levels that DFT puts deeper than 40 eV only keep DFT's energies, and are marked so. A level's make-up is Löwdin's, in the free atoms' orbitals.", "dipole_and_polarisability": "ωB97M-V without its VV10 term, in PySCF, with all electrons in x2c-TZVPPall and diffuse functions. The polarisability is the electronic part alone, from the dipole in small static fields."}, "checks_against_measurements": ["On 13 measured peak cross sections of main-group molecules (etchants, CO2 and halides of Si, Ga, Ge and Sn), BEB on Hartree–Fock's levels is off by a mean of 1.54 Å² (20.6%), and it misses the limits that were set beforehand (20% in values, 50% in their differences, and 85% of those with the right sign). Its mean signed error is -9.8%, and its largest is 3.71 Å². Its differences between related molecules are 38% off, and 10 of the 11 that are clearly not zero have the right sign. On those 13, BEB on G₀W₀'s levels is off by 22.7%, and misses the limits too. On 7 more (alcohols, oxides of nitrogen and C2H2), which are too few to judge, the two are off by 12.5% and 20.6%, or 16.1% and 19.5% with a rough value for SiMe4.", "The rates, and the cross sections away from the peak, aren't checked.", "On 240 measured photoelectron bands up to 20 eV, of 50 small closed-shell molecules with no metal (matched in order), G₀W₀ is off by a mean of 0.24 eV (1.6%) and at most 1.0 eV, which passes the limit of 3% that was set beforehand. On 58 measured first bands of closed shells, many with heavy atoms, G₀W₀ is off by a mean of 0.15 eV (1.3%) and at most 0.5 eV, which passes the limit of 3% that was set beforehand. Radicals' aren't checked.", "On 16 measured polarisabilities (of hydrides, halides, three metallocenes and OsO4), ωB97M-V is off by a mean of 0.31 Å³ (3.6%), which passes the limit of 6% that was set beforehand, as do its trends. It had no case like this one, so this counts as unchecked."], "vertical_ionisation_energy_eV": {"ωB97M-V": 7.61, "PBE0-D3(BJ)": 7.18, "r²SCAN-D4": 6.87, "B2GP-PLYP-D3(BJ)": 7.6}, "Hartree–Fock_orbitals_[binding_eV,kinetic_eV,electrons]": [[8.9, 42.3, 2, "moved to the ionisation energy"], [9.1, 41.9, 2], [9.3, 38.8, 2], [12.0, 38.4, 4], [12.6, 33.4, 6], [13.0, 33.1, 4], [13.3, 31.8, 4], [13.8, 30.1, 6], [14.3, 31.0, 8], [14.5, 29.7, 4], [15.2, 29.6, 4], [15.5, 28.4, 2], [16.3, 27.4, 4], [16.8, 28.4, 6], [17.1, 27.3, 4], [17.5, 25.9, 4], [21.1, 36.1, 4], [21.5, 33.7, 2], [22.8, 35.5, 6], [25.9, 38.6, 6], [27.7, 36.0, 6], [32.0, 44.8, 6], [305.5, 435.9, 24], [422.0, 601.8, 6]], "BEB_cross_section_Å²": {"8 eV": 0.0789, "10 eV": 0.723, "12 eV": 1.69, "15 eV": 4.84, "20 eV": 13.6, "30 eV": 27.0, "50 eV": 38.6, "70 eV": 41.1, "100 eV": 40.2, "200 eV": 31.9, "500 eV": 18.7, "1000 eV": 11.3}, "its_peak": {"eV": 76, "Å²": 41.2}, "BEB_rate_coefficient_for_Maxwellian_electrons_m³_per_s": {"kT = 2 eV": {"value": 1.1e-15, "with_the_methods'_highest_and_lowest_ionisation_energies": [1.1e-15, 1.4e-15]}, "kT = 3 eV": {"value": 7.9e-15, "with_the_methods'_highest_and_lowest_ionisation_energies": [7.9e-15, 9e-15]}, "kT = 5 eV": {"value": 5e-14, "with_the_methods'_highest_and_lowest_ionisation_energies": [5e-14, 5.4e-14]}, "kT = 10 eV": {"value": 2.7e-13, "with_the_methods'_highest_and_lowest_ionisation_energies": [2.7e-13, 2.8e-13]}}, "on_G₀W₀'s_levels": {"G₀W₀_levels_[binding_eV,kinetic_eV,electrons,make-up]": [[7.9, 43.2, 4, "74% N 2p"], [8.3, 38.8, 2, "62% N 2p"], [11.0, 39.7, 4, "38% N 2p, 30% C 2p"], [11.8, 33.8, 6, "52% C 2p, 39% H 1s"], [12.2, 33.4, 4, "52% C 2p, 32% H 1s"], [12.5, 32.8, 4, "58% C 2p, 32% H 1s"], [12.9, 30.7, 6, "57% C 2p, 36% H 1s"], [13.3, 32.0, 6, "59% C 2p, 27% H 1s"], [13.5, 30.6, 6, "59% C 2p, 28% H 1s"], [14.1, 30.5, 4, "60% C 2p, 25% H 1s"], [14.4, 29.1, 2, "56% C 2p, 25% H 1s"], [15.1, 27.7, 4, "62% C 2p, 26% H 1s"], [15.5, 29.0, 8, "58% C 2p, 20% H 1s"], [16.0, 26.5, 6, "55% C 2p, 23% H 1s"], [18.8, 36.9, 4, "30% H 1s, 30% C 2p"], [19.2, 34.0, 2, "27% H 1s, 25% C 2p"], [20.3, 36.4, 6, "36% C 2s, 32% H 1s"], [22.6, 39.7, 6, "42% C 2s, 27% H 1s"], [24.1, 36.9, 6, "57% C 2s, 25% H 1s"], [27.1, 45.2, 6, "38% N 2s, 31% C 2s"], [279.5, 435.5, 24, "99% C 1s", "DFT's"], [391.0, 601.4, 6, "100% N 1s", "DFT's"]], "BEB_cross_section_Å²": {"8 eV": 0.0213, "10 eV": 1.08, "12 eV": 2.39, "15 eV": 7.14, "20 eV": 17.7, "30 eV": 32.8, "50 eV": 44.8, "70 eV": 47.1, "100 eV": 45.5, "200 eV": 35.7, "500 eV": 20.7, "1000 eV": 12.5}, "its_peak": {"eV": 72, "Å²": 47.1}, "BEB_rate_coefficient_for_Maxwellian_electrons_m³_per_s": {"kT = 2 eV": 1.6e-15, "kT = 3 eV": 1.1e-14, "kT = 5 eV": 6.6e-14, "kT = 10 eV": 3.3e-13}, "agreement": "Its first level, at 7.88 eV, is 4% above ωB97M-V's vertical ionisation energy. Its peak is 14% above that on Hartree–Fock's levels, and its rate at kT = 3 eV is 38% above theirs."}, "in_ωB97M-V": {"dipole_moment_D": 0.26, "mean_polarisability_Å³": 29.6}, "atoms_in_ωB97X-D3(BJ)_Å": "Al 0.000 0.000 0.000; C -2.602 -0.286 -1.786; C -2.811 0.533 -0.517; N -1.563 0.846 0.156; C -1.667 1.945 1.107; C -2.464 1.609 2.369; H -1.935 0.246 -2.484; H -3.560 -0.465 -2.299; H -2.149 -1.264 -1.567; H -3.322 1.480 -0.783; H -3.517 -0.009 0.146; H -0.649 2.251 1.403; H -2.123 2.828 0.614; H -2.494 2.468 3.058; H -2.008 0.757 2.899; H -3.505 1.337 2.130; C 0.909 2.741 -1.355; C 1.736 2.316 -0.146; N 1.511 0.928 0.225; C 2.611 0.330 0.969; C 2.792 0.897 2.379; H 1.126 3.785 -1.632; H 1.139 2.100 -2.222; H -0.170 2.662 -1.151; H 1.530 3.012 0.694; H 2.809 2.447 -0.387; H 2.436 -0.756 1.042; H 3.558 0.454 0.404; H 1.873 0.756 2.972; H 3.013 1.976 2.356; H 3.622 0.396 2.904; C 0.864 -2.650 -2.553; C 1.303 -2.190 -1.160; N 0.208 -1.747 -0.306; C -0.665 -2.823 0.130; C -1.517 -2.437 1.334; H 0.341 -1.836 -3.082; H 0.179 -3.510 -2.499; H 1.733 -2.953 -3.159; H 1.857 -3.012 -0.663; H 2.019 -1.358 -1.270; H -1.334 -3.173 -0.684; H -0.042 -3.700 0.399; H -2.129 -3.289 1.669; H -0.877 -2.123 2.176; H -2.196 -1.605 1.099", "run_times": ["ωB97X-D3(BJ) relaxations of a neutral species, with its vibrations, and its single points in four functionals and with spin–orbit coupling, and its ions at that structure, its Hartree–Fock orbitals and its dipole in small fields, in PySCF (46 atoms): 4,132 s on 32 vCPUs (AMD EPYC).", "ωB97X-D3(BJ) single points of a neutral and its cation, with the neutral's Hartree–Fock orbitals and G0W0 levels, in PySCF (46 atoms): 1,709 s on 32 vCPUs (AMD EPYC)."]}